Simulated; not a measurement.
{"formula": "ThMg2", "space_group": "Fd-3m", "property": "surface energy and work function", "of": {"face": "(1 1 1)", "terminations": ["Th, with Mg at 0.62 Å beneath it as cut", "3 Mg, with Th at 1.85 Å beneath it as cut"]}, "method": {"name": "r²SCAN on a slab", "program": "dft", "known_error": "In our r²SCAN tests, work functions were 0.2 eV too low on average and up to 0.7 (37 faces of 16 crystals), and five elements' mean surface energies within 21% of measurement; compounds' are untested."}, "notes": ["The surface stress is rough: in our test on one face of a metal, it went from 0.8 to 1.9 N/m with the mesh and the thickness.", "The cut breaks 28.4 Th–Mg (3.55 Å), 9.5 Mg–Mg (3.03 Å) and 3.2 Th–Th (3.71 Å) bonds per nm², for the two new faces together.", "The slab's two sides differ, so its energy and stress are their means, and any pair of numbers is in the order of the terminations.", "The slab is bare and stoichiometric. A learned potential (PET-OMat) chose its cut and starting positions, from which r²SCAN relaxed it, with its middle held. A reconstruction may have been missed, and no other thickness was tried.", "The values leave out spin–orbit coupling."], "structure": {"origin_choice": 2, "cell": {"a": 8.556}, "sites": [["Th", "8a", 0.125, 0.125, 0.125], ["Mg", "16d", 0.5, 0.5, 0.5]], "relaxed_in": "r²SCAN", "starting_structure": "a measured one from the Crystallography Open Database", "slab": {"atoms": 18, "thickness_A": 14.8, "surface_cell": {"a": 6.05, "b": 6.05, "gamma": 120.0}}}, "values": {"mean_surface_energy_J_per_m2": 1.06, "work_function_eV": [3.53, 3.83], "mean_tensile_surface_stress_averaged_over_directions_N_per_m": 1.2, "outer_atoms_move_out_from_slab_middle_A": [{"Th": -0.25}, {"Mg": 0.02}]}, "ground_state": {"method": "r²SCAN", "program": "dft", "energy_above_hull_meV_per_atom": 4, "magnetic_order": "none"}, "run_times": {"this_property": ["The learned potential PET-OMat, first guess at the structure, which DFT may not use (6 atoms): 6 s on 4 vCPUs (Intel Xeon).", "The learned potential PET-OMat, screening and relaxations of candidate slabs, 4 runs (at most 112 atoms): from 32 s (1 face) to 2.4 min (7 faces) on 16 vCPUs (AMD EPYC), summing to 4.1 min.", "r²SCAN relaxation in a fixed cell (18 atoms, 36 k-points, cell with vacuum, 5 steps): 68 s on 4 vCPUs (AMD EPYC).", "r²SCAN relaxation in a fixed cell (48 atoms, 18 k-points, cell with vacuum, 4 steps): 4 s on one H100 GPU.", "r²SCAN relaxation in a fixed cell (60 atoms, 15 k-points, cell with vacuum, 5 steps): 2.0 min on 16 vCPUs (AMD EPYC).", "r²SCAN single point, 5 runs: from 20 s (6 atoms, 1,134 k-points) to 2.6 min (48 atoms, 45 k-points, cell with vacuum) on 4 vCPUs, summing to 6.5 min.", "r²SCAN single point (60 atoms, 35 k-points, cell with vacuum): 2.6 min on 16 vCPUs (AMD EPYC).", "r²SCAN relaxation in a fixed cell, 2 runs (cell with vacuum, 4 steps): 50 s (24 atoms, 36 k-points) and 56 s (30 atoms, 30 k-points) on 16 vCPUs (Intel Xeon).", "r²SCAN single point, 2 runs (cell with vacuum): 44 s (24 atoms, 81 k-points) and 55 s (30 atoms, 63 k-points) on 16 vCPUs (Intel Xeon).", "r²SCAN single point, 2 runs (6 atoms): 77 s (1,296 k-points) and 2.4 min (1,386 k-points) on 4 vCPUs (Intel Xeon).", "Together these used 4.0 vCPU-hours and 4 s of an H100.", "These runs were for 5 cuts of its faces together."]}}